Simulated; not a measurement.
{"formula": "Cd2ScSbO6", "space_group": "R3", "property": "relaxed structure and formation energy", "method": {"name": "r²SCAN", "program": "dft", "known_error": "On oxides and halides in our tests, it missed measured formation enthalpies by 0.07 eV per atom and volumes by 1% on average. Its competing phases and elements may have used any of our builds. Put on one zero, their energies agreed within 0.13 meV per atom in nine of ten, but about one magnetic run in fifty ended in another state."}, "notes": ["A learned potential took the relaxation's first steps, and DFT finished it. No distortion of lower symmetry was looked for, except any that an order of spins or orbitals brings, so the crystal may be unstable against one.", "The values with spin–orbit coupling rest on a further run, with no atom moved. All the others leave it out.", "The hull is built from a list of measured and predicted phases of these elements, in the same method. Most of those were relaxed by a learned potential and then loosely by DFT, which in a few left the potential's cell as it was.", "In our tests the cohesive energies of 22 transition metals missed by 0.4 eV per atom on average, and a compound carries its elements' errors in proportion.", "A label such as Cd1 counts that element's sites, in the structure's order.", "Our list of phases has no other structure of this formula, so none was compared.", "The gap in r²SCAN is typically 20 to 30% too narrow, by our tests."], "values": {"formation_energy_eV_per_atom": -2.078, "energy_above_hull_meV_per_atom": 0, "cohesive_energy_eV_per_atom": 4.65, "band_gap_eV": 2.64, "gap_is_direct": true, "least_direct_gap_eV": 2.64, "density_g_per_cm3": 6.64, "volume_Å3_per_atom": 12.19, "magnetic_order": "none", "formation_energy_with_spin_orbit_eV_per_atom": -2.072, "band_gap_with_spin_orbit_eV": 2.63, "least_direct_gap_with_spin_orbit_eV": 2.63, "dimensions_of_bonding": 3, "is_polar": true, "nearest_neighbours_Å": {"Sb–O": 1.98, "Sc–O": 2.08, "Cd–O": 2.21}, "neighbours": {"Cd1": "6 O (3 at 2.21 and 3 at 2.55 Å)", "Cd2": "6 O (3 at 2.22 and 3 at 2.55 Å)", "Sc": "6 O (3 at 2.08 and 3 at 2.15 Å) [ScO₆ octahedron, angles 86 to 96°]", "Sb": "6 O (3 at 1.98 and 3 at 2.01 Å) [SbO₆ octahedron, angles 87 to 94°]", "O1": "1 Sb at 1.98 Å, 1 Sc at 2.15 Å and 2 Cd at 2.22 and 2.55 Å", "O2": "1 Sb at 2.01 Å, 1 Sc at 2.08 Å and 2 Cd at 2.21 and 2.55 Å"}, "shortest_distances_of_other_pairs_Å": {"Cd–Sb": 3.21, "Cd–Sc": 3.22, "Sc–Sb": 3.91, "Cd–Cd": 3.91}, "lowest_mixture_of_other_formulas": [{"formula": "Cd2Sb2O7", "space_group": "Fd-3m", "share_of_atoms": 0.55, "formation_energy_eV_per_atom": -1.547, "structure_is_from": "the Materials Project"}, {"formula": "Sc2O3", "space_group": "Ia-3", "share_of_atoms": 0.25, "formation_energy_eV_per_atom": -3.857, "structure_is_from": "the Materials Project"}, {"formula": "CdO", "space_group": "Fm-3m", "share_of_atoms": 0.2, "formation_energy_eV_per_atom": -1.257, "structure_is_from": "the Materials Project"}], "energy_above_that_mixture_meV_per_atom": -11}, "structure": {"cell": {"a": 5.494, "c": 13.991}, "sites": [["Cd", "3a", 0, 0, 0], ["Cd", "3a", 0, 0, 0.4973], ["Sc", "3a", 0, 0, 0.23], ["Sb", "3a", 0, 0, 0.7271], ["O", "9b", 0.0025, 0.3987, 0.4691], ["O", "9b", 0.0735, 0.7191, 0.3065]], "relaxed_in": "r²SCAN", "before_relaxation": {"source": "a calculated one from the Alexandria database", "space_group": "R3", "cell": {"a": 5.557, "c": 14.206}, "sites": [["Cd", "3a", 0, 0, 0], ["Cd", "3a", 0, 0, 0.4963], ["Sc", "3a", 0, 0, 0.2288], ["Sb", "3a", 0, 0, 0.7254], ["O", "9b", 0.0016, 0.3984, 0.4674], ["O", "9b", 0.0735, 0.7199, 0.3047]]}}, "notes_on_the_results": {"notes": ["Through its 6 O, Cd1 shares a face with 1 Sc, edges with 3 Sb, and corners with 6 Cd (Cd–O–Cd 110 to 112°) and 3 Sc. Through its 6 O, Cd2 shares a face with 1 Sb, edges with 3 Sc, and corners with 6 Cd (Cd–O–Cd 110 to 112°) and 3 Sb. Through its 6 O, Sc shares a face with 1 Cd, edges with 3 Cd, and corners with 3 Cd and 6 Sb. Through its 6 O, Sb shares a face with 1 Cd, edges with 3 Cd, and corners with 3 Cd and 6 Sc.", "The formation energy is relative to hcp Cd, hcp Sc (ferromagnetic in r²SCAN, unlike the real metal; the moments lower that metal by about 40 meV per Sc atom), rhombohedral Sb and O₂ molecules.", "The relaxed crystal is itself among the listed phases, one from Alexandria.", "No moments survive from a start with parallel spins.", "The band gap is direct, at Γ."]}, "run_times": {"relaxation_and_ground_state": ["The learned potential PET-MAD, first guess at the structure, which DFT may not use (10 atoms): 10 s on 4 vCPUs (AMD EPYC).", "r²SCAN single point, 3 runs (10 atoms): from 6 s (4×4×4 k-mesh) to 15 s (7×7×7 k-mesh) on 4 vCPUs (AMD EPYC), summing to 33 s.", "r²SCAN relaxation (10 atoms, 98 k-points, 6 steps): 24 s on 4 vCPUs (Intel Xeon).", "r²SCAN single point with band energies, 2 runs (10 atoms, 98 k-points): 12 s (bands at 3 k-points) and 19 s (bands at 88 k-points) on 4 vCPUs (Intel Xeon).", "r²SCAN+SOC single point with band energies (10 atoms, 4×4×4 k-mesh, bands at 7 k-points): 15 s on 4 vCPUs (AMD EPYC).", "Together these used 7.5 vCPU-minutes."]}}